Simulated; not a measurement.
{"subject": "2H-WSe₂ with Ta on 2% of the W sites (3.2×10²⁰ cm⁻³)", "series": ["Dopants on 2% of the W sites of 2H-WSe₂ (3.2×10²⁰ cm⁻³)", "Ta on W in 2H-WSe₂"], "host": {"name": "2H-WSe₂", "space_group": "P6_3/mmc", "conventional_vectors_ang": {"a": [3.3, 0.0, 0.0], "b": [-1.65, 2.858, 0.0], "c": [0.0, 0.0, 13.151]}, "about": "Its lattice was relaxed beforehand in our DFT code, with r²SCAN+rVV10. It's the bulk layered crystal, and not a monolayer. Where the cell has several layers, only one holds a dopant.", "conduction_edge_at": "0.54 of the way from Γ to K", "valence_edge_at": "Γ"}, "cell": {"about": "One neutral dopant in a periodic cell with the undoped lattice, so the dopants form an ordered array, all of them substitutional, with no pairs, clusters or compensating defects. It doesn't show whether so much can be dissolved, or how much of it would be active in a real sample. In particular, one neutral dopant can't form a negative DX centre by taking another's electron.", "formula": "W49Se100Ta", "nearest_dopants_apart_ang": 13.2, "vectors_ang": [[0.0, 0.0, 13.151], [16.5, 0.0, 0.0], [8.25, 14.29, 0.0]]}, "structure": {"method": "r²SCAN+rVV10 in VASP 6.6.1 (our patched build), on a k-mesh of 3×3×3, through Γ, with our own optimiser. PBEsol first relaxed 6 starts with no symmetry in a cell of 72 atoms: the dopant on its site, with its neighbours moved out or in, with a bond broken in either of two ways, and shaken. r²SCAN+rVV10 then relaxed the lowest few there, each with the symmetry that it nearly had, and the best once more with no symmetry and a bond stretched. The lowest, and up to three others that might be lower at this concentration, were then relaxed in this cell. A form with less symmetry is taken only if it's lower by about 0.03 eV. In r²SCAN+rVV10, a dopant whose valence differs from the replaced atom's began with a moment, and unless one is given lost it, or was lower without it. A hybrid's own relaxation, which wasn't run, might trap a carrier that this leaves free.", "site": "W site, beside 6 Se", "point_group": "-6m2", "keeps_the_site's_symmetry": true, "dopant's_move_ang": 0.0, "bonds_ang": ["Se 2.566", "Se 2.566", "Se 2.566", "Se 2.566", "Se 2.566", "Se 2.566"], "the_replaced_atom's_bonds_ang": ["Se 2.533", "Se 2.533", "Se 2.533", "Se 2.533", "Se 2.533", "Se 2.533"], "atoms_near_the_dopant_ang": ["Ta 0.000 0.000 0.000", "Se -1.679 -0.969 1.681", "Se -1.679 -0.969 -1.681", "Se 0.000 1.938 1.681", "Se 0.000 1.938 -1.681", "Se 1.678 -0.969 1.681", "Se 1.678 -0.969 -1.681", "W 1.655 2.875 0.000", "W -1.662 -2.871 0.000", "W 3.317 -0.004 0.000", "W 1.662 -2.871 0.000", "W -3.317 -0.004 0.000", "W -1.655 2.875 0.000", "Se 3.300 1.905 1.664", "Se 3.300 1.905 -1.664", "Se 0.000 -3.810 1.664", "Se 0.000 -3.810 -1.664", "Se -3.300 1.905 1.664", "Se -3.300 1.905 -1.664"]}, "lattice_strain": {"no_result": "It's left out, as this cell's k-mesh is too coarse. "}, "bands": {"method": "Each method is a self-consistent run in VASP 6.6.1 (our patched build) on the structure above, with a Gaussian smearing of 0.08 eV and no spin–orbit coupling. Our own script unfolds its orbitals by projecting them on the host's Bloch states. A doped cell's band edge is where most of the weight of the host's edge state has gone, so the dopant's own states may lie in the gap beyond it. Where the dopant splits degenerate states, an edge or valley is the mean of those that fold onto one k-point of the cell. Changes are from the same cell with no dopant, and an edge's own shift is against the mean potential at the cores of the host's atoms beyond the dopant's neighbours. A share on an atom is that of the weight within all the atoms' spheres. Carriers count as free where over half of their orbital (or 35%, if that gives a whole number of them) lies on the host's few states nearest the edge, or nearly all on its nearest dozen, and the edge itself holds some. Two filled orbitals that share one such state evenly count as one. The plane waves reach 330 eV, with the PAW files Se_GW, Ta_pv and W_sv. The undoped host's Fermi surface for that many carriers comes from fine k-meshes of its primitive cell, in the same method, at 0 K, and gives the rigid bands' values. The unfolded band's shift and slope at 4 pairs of k-points then give the values with the dopant, and those with the same carriers in a uniform background in its place. Those points lie away from the array's Bragg planes, on HSE06's surface for the nearest of 0.5, 1, 2 or 3 carriers in the cell. An ordered array also slows an orbital just by mixing in the host's states that it folds nearby, as a random alloy wouldn't. So the slope is divided by that which the same mixture of up to 14 of the nearest would have in the rigid bands. The Fermi level and the edges keep the array's repulsion between those states, except among nearly level ones, whose mean is taken. The optical mass is ne²/ε₀ωp², with ωp unscreened, so a measured plasma edge lies lower by about √ε∞. It has no enhancement by phonons. None of these functionals has the carriers' dynamical screening, which narrows a real doped crystal's gap, and only the hybrid has part of their exchange. The array folds host states near the valence edge onto each other, and the dopant's self-consistent potential mixes them. The scattering potential is the root-mean-square matrix element between those that first become nearly level, about 0.22 eV from the edge and 1.16 Å⁻¹ apart, times the cell's volume. Where a second band is nearly level at the same wavevector, the mean includes the element with it too, which may be zero by symmetry. In the Born approximation the rate of scattering between them goes as its square. It isn't a mobility, and says nothing of scattering between other states. It's left out where the dopant mixes them strongly with further levels.", "known_error": "The masses missed our check against measured plasma energies: for 10 pairs of host and dopant, HSE06's median error was 32%, and the meta-GGAs' 19 to 34%. In HSE06, Mo in In₂O₃ got no mass, and counts as a miss. P in Ge was within 1%, Sn in In₂O₃ about 10% too light, C in GaAs 45% too heavy, and Nb in SrTiO₃ 65% too light. Two labs' masses for Al in ZnO themselves differ by a factor of 1.8. The rise of the absorption edge, or of the Fermi level over the valence edge, missed our check: for 10 donors in oxides and GaN, HSE06's was always above the measured one, by a median of 0.24 eV, or 82%, and the meta-GGAs' by 0.23 to 0.29 eV. It had the right order in 39 of the 41 pairs of one lab's samples that differ by over 0.05 eV. The gap's narrowing by carriers missed our check: for Si in β-Ga₂O₃ and Zn in GaAs, HSE06 gave only about 12% of that inferred from measurements, and the meta-GGAs about 5%. In our tests on F in ZnO and Al in Si, a cutoff of 620 eV with finer grids moved the meta-GGAs' change of gap, Fermi level and mass by at most 1%. For Al in 54 atoms of Si, a finer k-mesh moved HSE06's by 3%, 1% and under 1%. The array's shape matters. For 147 dopants in two shapes of cell, scaled to one concentration, r²SCAN's change of gap differed by a median of 0.012 eV (28% of it), and for one in ten by over 0.04 eV, or more than its own size. Between two shapes of cell, for 120 donors and acceptors in r²SCAN, the dopant's effect on the Fermi level differed by a median of 0.006 eV (2% of its depth), and for one in ten by over 0.04 eV (9%). Its effect on the mass differed by under 4% of the mass for nine in ten. ", "r²SCAN, a meta-GGA": {"k_mesh": "3×3×3, through Γ", "spin": "It was run without spin.", "outcome": "Each dopant gives 1 free hole to the host's valence band, or 3.2×10²⁰ cm⁻³.", "undoped_gap_eV": 1.136, "gap_change_eV": -0.024, "conduction_edge": {"shift_eV": 0.018, "weight_kept_percent": 99, "on_the_dopant_percent": 0.4}, "valence_edge": {"shift_eV": 0.042, "weight_kept_percent": 97, "on_the_dopant_percent": 2.5}, "next_valleys": [{"band": "conduction", "at": "0.25 of the way from K to H", "from_the_edge_when_undoped_eV": 0.255, "change_eV": -0.002}, {"band": "valence", "at": "K", "from_the_edge_when_undoped_eV": 0.225, "change_eV": -0.026}], "free_holes": {"with_the_dopant": {"fermi_level_below_the_valence_edge_eV": 0.176, "fermi_level_below_the_conduction_edge_eV": 1.289, "optical_mass_in_electron_masses": 0.885, "unscreened_plasma_energy_eV": 0.709}, "undoped_in_a_uniform_background": {"gap_change_eV": 0.005, "fermi_level_below_the_valence_edge_eV": 0.199, "optical_mass_in_electron_masses": 0.854, "unscreened_plasma_energy_eV": 0.721}, "undoped_with_rigid_bands": {"fermi_level_below_the_valence_edge_eV": 0.2, "optical_mass_in_electron_masses": 0.851, "optical_mass_by_axis": {"across c": 0.811, "along c": 0.945}, "unscreened_plasma_energy_eV": 0.723, "states_at_the_fermi_level_per_eV_cm3": 2.5e+21}, "rigid_bands'_change_with_spin_orbit_coupling": {"fermi_level's_depth_eV": -0.033, "optical_mass_percent": -13}}, "band_at_the_fermi_surface": {"slope_over_the_undoped_band's": 0.96, "at_each_pair_of_k_points": [0.96, 0.96, 0.96, 0.96], "with_only_the_seven_nearest_put_down_to_the_array": 0.92, "with_the_array's_own_slowing": 0.76, "weight_kept_percent": 82, "on_the_dopant_percent": 4.8, "mostly_in_its_shell": "d", "on_the_replaced_atom_when_undoped_percent": 1.4}, "scattering_potential_for_holes_eV_ang3": 22.0}, "TASK, a meta-GGA made for band gaps": {"k_mesh": "3×3×3, through Γ", "spin": "It was run without spin.", "outcome": "Each dopant gives 1 free hole to the host's valence band, or 3.2×10²⁰ cm⁻³.", "undoped_gap_eV": 1.395, "gap_change_eV": -0.031, "conduction_edge": {"shift_eV": 0.017, "weight_kept_percent": 99, "on_the_dopant_percent": 0.3}, "valence_edge": {"shift_eV": 0.049, "weight_kept_percent": 96, "on_the_dopant_percent": 2.6}, "next_valleys": [{"band": "conduction", "at": "0.25 of the way from K to H", "from_the_edge_when_undoped_eV": 0.186, "change_eV": 0.0}, {"band": "valence", "at": "K", "from_the_edge_when_undoped_eV": 0.222, "change_eV": -0.025}], "free_holes": {"with_the_dopant": {"fermi_level_below_the_valence_edge_eV": 0.182, "fermi_level_below_the_conduction_edge_eV": 1.546, "optical_mass_in_electron_masses": 0.844, "unscreened_plasma_energy_eV": 0.726}, "undoped_in_a_uniform_background": {"gap_change_eV": 0.002, "fermi_level_below_the_valence_edge_eV": 0.21, "optical_mass_in_electron_masses": 0.816, "unscreened_plasma_energy_eV": 0.738}, "undoped_with_rigid_bands": {"fermi_level_below_the_valence_edge_eV": 0.21, "optical_mass_in_electron_masses": 0.815, "optical_mass_by_axis": {"across c": 0.777, "along c": 0.902}, "unscreened_plasma_energy_eV": 0.739, "states_at_the_fermi_level_per_eV_cm3": 2.4e+21}}, "band_at_the_fermi_surface": {"slope_over_the_undoped_band's": 0.97, "at_each_pair_of_k_points": [0.97, 0.97, 0.97, 0.96], "with_only_the_seven_nearest_put_down_to_the_array": 0.92, "with_the_array's_own_slowing": 0.73, "weight_kept_percent": 79, "on_the_dopant_percent": 5.3, "mostly_in_its_shell": "d", "on_the_replaced_atom_when_undoped_percent": 1.4}, "scattering_potential_for_holes_eV_ang3": 25.0}, "LAK, a meta-GGA made for gaps and bonding": {"k_mesh": "3×3×3, through Γ", "spin": "It was run without spin.", "outcome": "Each dopant gives 1 free hole to the host's valence band, or 3.2×10²⁰ cm⁻³.", "undoped_gap_eV": 1.201, "gap_change_eV": -0.028, "conduction_edge": {"shift_eV": 0.019, "weight_kept_percent": 99, "on_the_dopant_percent": 0.4}, "valence_edge": {"shift_eV": 0.046, "weight_kept_percent": 97, "on_the_dopant_percent": 2.4}, "next_valleys": [{"band": "conduction", "at": "0.25 of the way from K to H", "from_the_edge_when_undoped_eV": 0.26, "change_eV": -0.002}, {"band": "valence", "at": "K", "from_the_edge_when_undoped_eV": 0.223, "change_eV": -0.019}], "free_holes": {"with_the_dopant": {"fermi_level_below_the_valence_edge_eV": 0.183, "fermi_level_below_the_conduction_edge_eV": 1.356, "optical_mass_in_electron_masses": 0.858, "unscreened_plasma_energy_eV": 0.72}, "undoped_in_a_uniform_background": {"gap_change_eV": 0.001, "fermi_level_below_the_valence_edge_eV": 0.207, "optical_mass_in_electron_masses": 0.827, "unscreened_plasma_energy_eV": 0.733}, "undoped_with_rigid_bands": {"fermi_level_below_the_valence_edge_eV": 0.207, "optical_mass_in_electron_masses": 0.827, "optical_mass_by_axis": {"across c": 0.801, "along c": 0.882}, "unscreened_plasma_energy_eV": 0.734, "states_at_the_fermi_level_per_eV_cm3": 2.4e+21}}, "band_at_the_fermi_surface": {"slope_over_the_undoped_band's": 0.96, "at_each_pair_of_k_points": [0.96, 0.96, 0.96, 0.96], "with_only_the_seven_nearest_put_down_to_the_array": 0.92, "with_the_array's_own_slowing": 0.76, "weight_kept_percent": 81, "on_the_dopant_percent": 4.8, "mostly_in_its_shell": "d", "on_the_replaced_atom_when_undoped_percent": 1.4}, "scattering_potential_for_holes_eV_ang3": 23.0}, "no_result": {"HSE06": "It wasn't run in this cell."}, "agreement": "The methods agree on the number of free carriers. At the undoped lattice the gap narrows in r²SCAN, TASK and LAK. Against the rigid bands', the optical mass changes by no more than 8% in r²SCAN, TASK and LAK."}, "run_times": ["PBEsol relaxation of a doped cell in VASP, 6 runs (72 atoms): 430 to 1,263 s each on 16 vCPUs (AMD EPYC, Intel Xeon).", "r²SCAN+rVV10 relaxation of a doped cell in VASP, 3 runs (72 to 150 atoms): 855 to 3,420 s each on 32 vCPUs (AMD EPYC, Intel Xeon).", "r²SCAN bands of the doped cell in VASP (150 atoms): 3,101 s on 32 vCPUs (AMD EPYC).", "r²SCAN bands of the undoped cell in VASP (150 atoms): 2,449 s on 32 vCPUs (Intel Xeon).", "r²SCAN bands of the undoped cell with carriers in a uniform background in VASP (150 atoms): 2,954 s on 32 vCPUs (AMD EPYC).", "TASK bands of the doped cell in VASP (150 atoms): 2,908 s on 32 vCPUs (AMD EPYC).", "TASK bands of the undoped cell in VASP (150 atoms): 2,541 s on 32 vCPUs (AMD EPYC).", "TASK bands of the undoped cell with carriers in a uniform background in VASP (150 atoms): 3,288 s on 32 vCPUs (Intel Xeon).", "LAK bands of the doped cell in VASP (150 atoms): 2,888 s on 32 vCPUs (AMD EPYC).", "LAK bands of the undoped cell in VASP (150 atoms): 2,199 s on 32 vCPUs (Intel Xeon).", "LAK bands of the undoped cell with carriers in a uniform background in VASP (150 atoms): 2,457 s on 32 vCPUs (AMD EPYC).", "r²SCAN+rVV10 stress of the doped cell in VASP (150 atoms): 2,719 s on 32 vCPUs (AMD EPYC).", "r²SCAN+rVV10 stress of the undoped cell in VASP (150 atoms): 2,980 s on 32 vCPUs (AMD EPYC)."]}